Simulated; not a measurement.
{"formula": "CaLa2HfO6", "space_group": "R3", "property": "orbital make-up of the electronic states", "method": {"name": "r²SCAN, with Löwdin's projections of the states", "program": "our DFT code", "known_error": "In our tests on 61 crystals, our DFT code and VASP agreed within 0.05 eV on a centre and 1 point on a share nine times in ten, but another choice of orbitals often changes a share by 10 to 60% of itself, and typically moves a centre by 0.1 eV, or by 0.3 for an early metal's d and 0.7 for a metal's p."}, "notes": ["Our DFT code projects the states on free atoms' orbitals, made orthogonal by Löwdin's method, and our own script averages over energy, so counts and shares are approximate.", "A shell's centre is the mean energy of the middle 80% of its filled states, over all its element's atoms, and its marks are the means around their 10% and 90% points. Its count includes its share of the bonds, so a formally empty shell has one too.", "What a shell has below the lowest energy that is counted, as in the 2s bands of N, O and F, is left out, so its count can be short.", "Energies are from the valence-band top, and states are counted down to −12 eV. A shell may have gaps between its marks, so its centre is a mean and needn't be a level. Weight in a distant band can pull a mark far out, and the centre too.", "The shares of the highest filled and the lowest empty state are means over any states that are degenerate with them. Those within 0.3 eV can differ, since a flatter band nearby can outweigh that state.", "The rest of the states lies in shells that aren't named, such as most elements' outer s, or in no orbital, as between the atoms. At the lowest empty state it is so large that the named shells are a poor description. Most metals' empty p shells aren't projected on, so their neighbours' counts and shares take in part of that weight.", "The empty d shell of Ca is projected on for the shares, and not for the counts.", "The d shells of Ca and La are wide enough to take in part of the neighbours' states, so their weight in the filled states can be too high.", "The f shell of La is empty in the free atom, so its count is mixed in from other states, and its weight in the filled states depends much on the projection.", "r²SCAN puts the empty f levels of La too low, so their share of the lowest empty states can be too high.", "These states are calculated without spin–orbit coupling, which would split Hf 5d.", "The remaining notes are on the crystal's structure and ground state.", "The gap in r²SCAN is typically 20 to 30% too narrow, by our tests."], "values": {"filled_shells": {"La 5d": {"electrons_per_atom": 1.2, "centre_eV": -1.97, "lower_mark_eV": -3.0, "upper_mark_eV": -0.7}, "La 4f": {"electrons_per_atom": 0.2, "centre_eV": -1.08, "lower_mark_eV": -2.5, "upper_mark_eV": -0.2}, "Hf 5d": {"electrons_per_atom": 1.7, "centre_eV": -2.39, "lower_mark_eV": -2.9, "upper_mark_eV": -1.6}, "O 2p": {"electrons_per_atom": 4.9, "centre_eV": -1.4, "lower_mark_eV": -2.8, "upper_mark_eV": -0.3}}, "shares_within_0.3_eV_of_the_valence_band_top_percent": {"O 2p": 91, "La 5d": 2, "La 4f": 2, "Ca 3d": 1, "the rest": 4}, "shares_within_0.3_eV_of_the_conduction_band_bottom_percent": {"La 4f": 52, "La 5d": 21, "Hf 5d": 13, "Ca 3d": 6, "O 2p": 4, "the rest": 4}, "shares_of_the_highest_filled_state_percent": {"O 2p": 92, "La 5d": 2, "La 4f": 1, "Ca 3d": 1, "the rest": 4}, "shares_of_the_lowest_empty_state_percent": {"La 4f": 19, "La 5d": 13, "Hf 5d": 9, "Ca 3d": 7, "O 2p": 5, "the rest": 47}}, "structure": {"cell": {"a": 5.916, "c": 14.684}, "sites": [["Ca", "3a", 0, 0, 0], ["La", "3a", 0, 0, 0.2313], ["La", "3a", 0, 0, 0.73], ["Hf", "3a", 0, 0, 0.5034], ["O", "9b", 0.0325, 0.7429, 0.597], ["O", "9b", 0.0631, 0.3349, 0.1027]], "relaxed_in": "r²SCAN", "starting_structure": "a calculated one from the Alexandria database"}, "ground_state": {"method": "r²SCAN", "program": "our DFT code", "energy_above_hull_meV_per_atom": 27, "magnetic_order": "none"}, "notes_on_the_results": {"notes": ["The remaining notes are on the crystal's structure and ground state.", "The crystal lies 27 meV per atom above another structure of this formula, one from OQMD in space group P2_1/c."]}, "run_times": {"this_property": ["Our DFT code, r²SCAN single point with density of states, 2 runs (10 atoms, 5×5×5 k-mesh, 12×12×12 k-mesh for the density of states): 24 to 29 s each on 16 vCPUs (AMD EPYC).", "Of these, the runs added for the analysis of the shells (methods run: r²SCAN) used 6.4 vCPU-minutes.", "Of these, the runs added for the analysis of the band edges (methods run: r²SCAN) used 7.7 vCPU-minutes.", "A calculation may also rest on runs that weren't added for it."]}}